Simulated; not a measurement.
{"formula": "BaSrAg2P2", "space_group": "P-3m1", "property": "Seebeck coefficient against doping and temperature", "of": {"carriers": "holes"}, "method": {"name": "Boltzmann equation at a constant relaxation time, on HSE06's bands with spin–orbit coupling, as our own script fitted them to its levels and r²SCAN's", "program": "The DFT code and BoltzTraP2 26.3.1", "known_error": "In our tests on 16 doped crystals with gaps under 1 eV in r²SCAN, it missed 66 measured coefficients by 20 μV/K in the median, and nine in ten by under 70. Our checks add no k-points between the lines that a note describes, so a value can occasionally be off by several times what they show, above all where many bands cross near an edge, as in a supercell."}, "notes": ["Each mass is that of one parabolic band with as many holes and the same conductivity or Seebeck coefficient. Those are of the holes alone, and count the undoped crystal's own among them.", "The values without an axis are for grains of all orientations side by side.", "While one sign of carrier conducts, the coefficient depends on how the relaxation time changes with energy, and not on its length. The second set of values has scattering in proportion to the density of states, which in doped crystals missed measurements by more, nearly always falling short, and sometimes had the wrong sign.", "The highest power factor is sought among the dopings of 10¹⁷ to 10²¹ per cm³ that give the coefficient the carriers' own sign, and leave the Fermi level within 0.5 eV of the gap.", "Doping only moves the Fermi level in the static crystal's bands, which is crude at 10²¹ per cm³. Phonon drag and polarons are left out, and whether the crystal can be so doped or so heated isn't calculated."], "caution": "Some of these results are doubtful; see the notes after them.", "structure": {"cell": {"a": 4.438, "c": 8.542}, "sites": [["Ba", "1a", 0, 0, 0], ["Sr", "1b", 0, 0, 0.5], ["Ag", "2d", "1/3", "2/3", 0.2653], ["P", "2d", "1/3", "2/3", 0.7391]], "relaxed_in": "r²SCAN+rVV10", "starting_structure": "a calculated one from the Open Quantum Materials Database"}, "values": {"net_doping_per_cm3": [1e+18, 1e+19, 1e+20, 1e+21], "seebeck_coefficient_microvolt_per_K": {"300 K": [381, 196, 60, null], "600 K": [473, 281, 113, null], "900 K": [322, 328, 155, null]}, "seebeck_coefficient_with_scattering_by_density_of_states_microvolt_per_K": {"300 K": [311, 144, 31, null], "600 K": [414, 224, 66, null], "900 K": [397, 271, 97, null]}, "seebeck_coefficient_by_axis_microvolt_per_K": {"a": {"300 K": [381, 196, 60, null], "600 K": [473, 282, 114, null], "900 K": [317, 329, 157, null]}, "c": {"300 K": [376, 191, 56, null], "600 K": [466, 273, 102, null], "900 K": [385, 314, 132, null]}}, "conductivity_over_relaxation_time_1e18_per_ohm_m_s": {"300 K": [0.13, 1.2, 11, null], "600 K": [0.12, 1.2, 11, null], "900 K": [0.24, 1.1, 10, null]}, "conductivity_over_relaxation_time_by_axis_1e18_per_ohm_m_s": {"a": {"300 K": [0.17, 1.7, 16, null], "600 K": [0.17, 1.6, 15, null], "900 K": [0.34, 1.6, 14, null]}, "c": {"300 K": [0.033, 0.32, 2.7, null], "600 K": [0.03, 0.29, 2.5, null], "900 K": [0.053, 0.26, 2.2, null]}}, "undoped_seebeck_coefficient_microvolt_per_K": {"600 K": 338, "900 K": 228}, "undoped_seebeck_coefficient_with_scattering_by_density_of_states_microvolt_per_K": {"600 K": 610, "900 K": 413}, "undoped_seebeck_coefficient_by_axis_microvolt_per_K": {"a": {"600 K": 323, "900 K": 219}, "c": {"600 K": 548, "900 K": 347}}, "undoped_conductivity_over_relaxation_time_1e18_per_ohm_m_s": {"600 K": 0.011, "900 K": 0.19}, "undoped_conductivity_over_relaxation_time_by_axis_1e18_per_ohm_m_s": {"a": {"600 K": 0.015, "900 K": 0.27}, "c": {"600 K": 0.0023, "900 K": 0.039}}, "undoped_carriers_of_each_sign_per_cm3": {"600 K": 7.1e+16, "900 K": 1.3e+18}, "fermi_level_below_the_valence_band_top_eV": {"300 K": [-0.04, 0.03, 0.18, null], "600 K": [-0.15, -0.02, 0.16, null], "900 K": [-0.23, -0.09, 0.13, null]}, "conductivity_mass_in_electron_masses": {"300 K": [0.22, 0.23, 0.25, null], "600 K": [0.24, 0.24, 0.26, null], "900 K": [0.25, 0.26, 0.28, null]}, "seebeck_mass_in_electron_masses": {"300 K": [0.42, 0.43, 0.44, null], "600 K": [0.43, 0.44, 0.45, null], "900 K": [0.45, 0.45, 0.46, null]}, "highest_power_factor_over_relaxation_time_1e10_W_per_m_K2_s": {"300 K": 5.3, "600 K": 14, "900 K": 25}, "doping_at_that_power_factor_per_cm3": {"300 K": 3e+19, "600 K": 7e+19, "900 K": 1e+20}, "seebeck_coefficient_at_that_power_factor_microvolt_per_K": {"300 K": 129, "600 K": 139, "900 K": 143}, "gap_of_these_bands_eV": 0.72}, "ground_state": {"method": "r²SCAN+rVV10", "program": "dft", "energy_above_hull_meV_per_atom": 0, "magnetic_order": "none"}, "notes_on_the_results": {"notes": ["The bands are r²SCAN's, corrected by a fit to HSE06's own levels at 42 k-points. Near the edges the fit misses a point that is left out of it by about 4 meV, on average.", "The bands have a gap of 0.72 eV, against a gap of 0.39 eV in r²SCAN with spin–orbit coupling.", "Within 0.3 eV of their top, the valence bands have maxima at Γ (one valley, shared by 2 bands).", "The sums count the calculated bands' states within 1.2 eV of the band edges, with BoltzTraP2's limit on the Fermi function's argument (fd._FD_XMAX) set to 60. For the second set, our script finds the mean squared velocity at each energy in bins of 0.005 meV, on up to eight randomly shifted k-meshes.", "BoltzTraP2 interpolated the bands from 406 k-points that symmetry leaves distinct, and misses further points near the edges by about 1 meV. The crystal's lattice planes lie up to 8.5 Å apart, so each k-point near a band edge was put on a line of 20 across the zone, at right angles to those planes. As a check, the sums were repeated with lines of half as many, and with a Fourier series that is smoother from one line to the next, each time with other random shifts. That changes the given tables of Seebeck coefficients and conductivities by 1% or less, with a coefficient's size taken as at least 86 μV/K and at most 500.", "The undoped crystal's own electrons and holes change the coefficient by 10 μV/K or more up to 10¹⁸ per cm³ at 900 K, and the second set's often at heavier doping and lower temperature too. Those values hang on the gap, and on giving electrons and holes the same relaxation time.", "The undoped values hang on the gap, and the coefficient above all on the assumption that electrons and holes have the same relaxation time. At 600 K they hold only for a perfect crystal, since a real one's defects can outnumber so few carriers. At 300 K so few carriers cross the gap that they aren't given.", "A null Seebeck coefficient at one doping is where the Fermi level would lie over 0.5 eV beyond the gap, which wasn't calculated.", "The remaining notes are on the crystal's structure and ground state.", "In r²SCAN+rVV10, a gap as narrow as this crystal's is often half the real one, or less."]}, "run_times": {"this_property": ["r²SCAN single point, 2 runs (6 atoms): 12 s (75 k-points) and 18 s (375 k-points) on 4 vCPUs (Intel Xeon).", "r²SCAN single point with band energies, 2 runs (6 atoms, 196 k-points): 25 s (bands at 118 k-points) and 28 s (bands at 38 k-points) on 4 vCPUs (Intel Xeon).", "r²SCAN+SOC single point with band energies, 5 runs (6 atoms, 196 k-points): from 6 s (bands at 12 k-points) to 15 s (bands at 109 k-points) on 16 vCPUs (AMD EPYC), summing to 48 s.", "r²SCAN+SOC single point with band energies (6 atoms, 196 k-points, bands at 9 k-points): 45 s on 4 vCPUs (Intel Xeon).", "Gaussian-process model of a hybrid's correction to the bands, 3 runs: 1 s each on 4 vCPUs (AMD EPYC), summing to 3 s.", "HSE06+SOC single point with band energies, 2 runs (6 atoms, 75 k-points, light settings): 63 s (bands at 12 k-points) and 76 s (bands at 18 k-points) on 16 vCPUs (AMD EPYC).", "r²SCAN+SOC single point with band energies, 2 runs (6 atoms, 196 k-points): 13 s (bands at 124 k-points) and 13 s (bands at 123 k-points) on 16 vCPUs (Intel Xeon).", "BoltzTraP2, band interpolation and Boltzmann transport, 3 runs (6 atoms, 7 bands): from 29 s to 51 s (both of those: 406 irreducible k-points) on 4 vCPUs (AMD EPYC), summing to 2.0 min.", "BoltzTraP2, band interpolation and search for valleys (6 atoms, 7 bands, 165 irreducible k-points): 17 s on 4 vCPUs (AMD EPYC).", "Together these used 75 vCPU-minutes."]}}